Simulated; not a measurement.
{"formula": "Sc5Ir4Pt", "space_group": "P4/mmm", "property": "plasma frequency and Fermi velocity", "method": {"name": "r²SCAN", "program": "The DFT code and BoltzTraP2 26.3.1", "known_error": "In our tests on 28 metals, its plasma frequencies missed the measured ones by 13% in the median and were mostly too high, most of all in the magnets Fe and FeSn, at 1.7 and 2.6 times the measured."}, "notes": ["BoltzTraP2 interpolated the bands from 330 irreducible k-points. The sums over the Fermi surface are at 300 K, without spin–orbit coupling. The plasma frequency is Drude's, unscreened. All electrons are taken to have one mean free path λ, which isn't calculated. Correlations that make electrons heavier are left out."], "structure": {"cell": {"a": 3.171, "c": 16.713}, "sites": [["Sc", "1a", 0, 0, 0], ["Sc", "2g", 0, 0, 0.1972], ["Sc", "2g", 0, 0, 0.3956], ["Ir", "2h", 0.5, 0.5, 0.0988], ["Ir", "2h", 0.5, 0.5, 0.2975], ["Pt", "1d", 0.5, 0.5, 0.5]], "relaxed_in": "r²SCAN", "starting_structure": "a calculated one from the Alexandria database"}, "values": {"plasma_frequency_eV": 4.82, "rms_fermi_velocity_1e5_m_per_s": 7.14, "resistivity_times_mean_free_path_1e-16_ohm_m2": 16.6, "lowest_plasma_frequency_eV": 3.14, "highest_plasma_frequency_eV": 7.06, "resistivity_times_mean_free_path_along_best_axis_1e-16_ohm_m2": 8.25, "resistivity_times_mean_free_path_along_worst_axis_1e-16_ohm_m2": 33.3}, "ground_state": {"method": "r²SCAN", "program": "dft", "energy_above_hull_meV_per_atom": 8, "magnetic_order": "none"}, "notes_on_the_results": {"notes": ["The plasma frequency is 3.14 eV in the ab plane and 7.06 along c, with a root mean square of 4.82. On their own k-mesh, these sums have 0.29 states per eV and atom at the Fermi level.", "The resistivity times λ is 33.3 × 10⁻¹⁶ Ω m² in the ab plane and 8.25 along c, with a harmonic mean of 16.6."]}, "run_times": {"this_property": ["r²SCAN single point with band energies (10 atoms, 288 k-points, bands at 63 k-points): 20 s on 4 vCPUs (AMD EPYC).", "r²SCAN single point with band energies, 4 runs (10 atoms, 288 k-points): from 9 s (bands at 144 k-points) to 17 s (bands at 320 k-points) on 16 vCPUs (AMD EPYC), summing to 57 s.", "BoltzTraP2, band interpolation and Boltzmann transport, 3 runs (10 atoms): from 9 s (9 bands, 63 irreducible k-points) to 10 s (10 bands, 330 irreducible k-points) on 4 vCPUs (AMD EPYC), summing to 29 s.", "Together these used 18 vCPU-minutes."]}}